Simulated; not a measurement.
{"formula": "BaSrGaGeN", "space_group": "P2_1/m", "property": "phonon spectrum", "method": {"name": "harmonic phonons by finite displacements in r²SCAN+rVV10", "program": "The DFT code for the forces and phonopy 4.13 for the interpolation, with our own scripts for the force constants and sums", "known_error": "In our tests on crystals that r²SCAN makes metals without moments, the entropy at 298 K was typically 2% from the measured one and at worst 13% too low (13 crystals), the highest optical frequency at Γ, without any longitudinal shift, typically 4% and at worst 14% (14), and the zone's boundary wasn't tested."}, "notes": ["The force constants are from frozen waves at 8 distinct wavevectors, on a superlattice that is at least 8 Å across.", "The band gap in r²SCAN+rVV10 is too small for Born charges, so the LO–TO splitting is left out near Γ, and the top of each band of modes may be too low. So may the highest frequency, and any gap between the bands may be too wide or not be real.", "On a superlattice under 10 Å across the displacements may be off by 5% or more, since it has few of the long waves on which they rest.", "The sums over the modes are given whether or not the crystal survives to each temperature, and leave out anharmonicity and thermal expansion.", "The k-points can move a metal's low modes far: in our tests a denser mesh raised one by half in one metal, and made a large imaginary one real in another.", "An instability that the Fermi surface causes between the calculated wavevectors could be missed, as could a weak one to a uniform strain.", "The Debye temperature is that of a Debye spectrum with the same mean frequency, and can lie far from the usual one, which rests on the sound waves.", "The dispersion's lines are in the reciprocal axes of the conventional cell, and run from Γ up to the wave that doubles the primitive cell. A point with * is interpolated, which is least sure for the lowest branches, and can make a real mode imaginary. On a superlattice under 10 Å across, a low mode with * can be off by half or more, as one was in our test of HfVGe. Without the LO–TO splitting, its longitudinal modes may be too low at ζ = 0, and any interpolated point is less sure.", "Wavevectors q are in the reciprocal axes of the conventional cell."], "caution": "Some of these results are doubtful; see the notes after them.", "structure": {"cell": {"a": 7.057, "b": 4.111, "c": 9.007, "beta": 108.74}, "sites": [["Ba", "2e", 0.2078, 0.25, 0.4621], ["Sr", "2e", 0.1854, 0.25, 0.881], ["Ga", "2e", 0.5362, 0.25, 0.236], ["Ge", "2e", 0.6692, 0.25, 0.8103], ["N", "2e", 0.8179, 0.25, 0.3172]], "relaxed_in": "r²SCAN+rVV10", "starting_structure": "a calculated one from the Open Quantum Materials Database"}, "values": {"has_imaginary_modes": false, "highest_frequency_cm-1": 625, "optical_frequencies_at_gamma_cm-1": [62, 71, 76, 79, 80, 90, 91, 100, 105, 113, 118, 124, 129, 132, 137, 150, 153, 224, 224, 228, 237, 244, 257, 268, 270, 582, 603], "frequencies_at_zone_boundary_cm-1": {"q = (0, 0, 1/2)": [37, 40, 51, 52, 69, 76, 79, 83, 85, 95, 100, 104, 114, 115, 118, 124, 138, 141, 153, 154, 222, 227, 228, 235, 250, 251, 293, 294, 595, 602], "q = (1/2, 0, 1/2)": [41, 45, 49, 62, 73, 79, 80, 82, 92, 98, 103, 106, 114, 117, 120, 128, 139, 140, 142, 145, 223, 226, 230, 236, 251, 252, 276, 278, 607, 625], "q = (1/2, 0, 0)": [48, 52, 54, 62, 68, 77, 79, 82, 82, 100, 100, 102, 113, 117, 118, 129, 135, 136, 143, 155, 224, 224, 232, 236, 248, 255, 259, 286, 613, 621], "q = (1/2, 1/2, 1/2)": [72, 72, 78, 78, 80, 80, 96, 96, 100, 100, 109, 109, 118, 118, 131, 131, 143, 143, 153, 153, 220, 220, 228, 228, 238, 238, 315, 315, 581, 581], "q = (0, 1/2, 0)": [72, 72, 84, 84, 89, 89, 95, 95, 104, 104, 114, 114, 120, 120, 128, 128, 139, 139, 149, 149, 216, 216, 226, 226, 238, 238, 325, 325, 588, 588], "q = (0, 1/2, 1/2)": [73, 73, 81, 81, 88, 88, 96, 96, 99, 99, 116, 116, 119, 119, 130, 130, 139, 139, 150, 150, 218, 218, 224, 224, 237, 237, 328, 328, 588, 588], "q = (1/2, 1/2, 0)": [74, 74, 79, 79, 82, 82, 91, 91, 98, 98, 106, 106, 127, 127, 129, 129, 140, 140, 155, 155, 219, 219, 228, 228, 238, 238, 314, 314, 582, 582]}, "dispersion_cm-1": {"(ζ, 0, 0)": {"ζ = 0": [0, 0, 0, 62, 71, 76, 79, 80, 90, 91, 100, 105, 113, 118, 124, 129, 132, 137, 150, 153, 224, 224, 228, 237, 244, 257, 268, 270, 582, 603], "ζ = 1/4*": [28, 31, 49, 63, 69, 76, 79, 81, 86, 88, 101, 102, 115, 116, 125, 132, 133, 137, 143, 156, 223, 225, 229, 237, 246, 256, 262, 280, 597, 613], "ζ = 1/2": [48, 52, 54, 62, 68, 77, 79, 82, 82, 100, 100, 102, 113, 117, 118, 129, 135, 136, 143, 155, 224, 224, 232, 236, 248, 255, 259, 286, 613, 621]}, "(0, ζ, 0)": {"ζ = 0": [0, 0, 0, 62, 71, 76, 79, 80, 90, 91, 100, 105, 113, 118, 124, 129, 132, 137, 150, 153, 224, 224, 228, 237, 244, 257, 268, 270, 582, 603], "ζ = 1/4*": [49, 52, 69, 76, 78, 80, 83, 93, 95, 100, 103, 108, 116, 123, 134, 134, 135, 137, 145, 149, 219, 222, 230, 234, 249, 252, 287, 292, 583, 598], "ζ = 1/2": [72, 72, 84, 84, 89, 89, 95, 95, 104, 104, 114, 114, 120, 120, 128, 128, 139, 139, 149, 149, 216, 216, 226, 226, 238, 238, 325, 325, 588, 588]}, "(0, 0, ζ)": {"ζ = 0": [0, 0, 0, 62, 71, 76, 79, 80, 90, 91, 100, 105, 113, 118, 124, 129, 132, 137, 150, 153, 224, 224, 228, 237, 244, 257, 268, 270, 582, 603], "ζ = 1/4*": [23, 24, 41, 60, 62, 76, 80, 83, 88, 96, 103, 105, 114, 116, 120, 127, 133, 143, 146, 156, 223, 226, 227, 236, 246, 255, 281, 283, 587, 603], "ζ = 1/2": [37, 40, 51, 52, 69, 76, 79, 83, 85, 95, 100, 104, 114, 115, 118, 124, 138, 141, 153, 154, 222, 227, 228, 235, 250, 251, 293, 294, 595, 602]}}, "density_of_states": {"bin_width_cm-1": 40, "percent_of_modes": [1, 16, 26, 23, 0, 15, 7, 4, 1, 0, 0, 0, 0, 0, 5, 2]}, "mean_frequency_cm-1": 175, "mean_frequency_by_element_cm-1": {"Ba": 94, "Sr": 110, "Ga": 176, "Ge": 138, "N": 355}, "debye_temperature_of_the_mean_frequency_K": 335, "widest_gap_cm-1": 253, "branch_groups": [{"branches": 20, "range_cm-1": [0, 158], "kinetic_energy_percent": {"Ba": 30, "Sr": 29, "Ge": 22, "Ga": 17}}, {"branches": 8, "range_cm-1": [216, 328], "kinetic_energy_percent": {"N": 48, "Ga": 30, "Ge": 20}}, {"branches": 2, "range_cm-1": [581, 625], "kinetic_energy_percent": {"N": 89, "Ga": 11}}], "zero_point_energy_meV_per_atom": 32.5, "vibrational_free_energy_meV_per_atom": {"50 K": 32, "100 K": 27, "200 K": 6, "298 K": -26, "600 K": -166, "1000 K": -411}, "vibrational_entropy_J_per_K_mol_atoms": {"50 K": 4.6, "100 K": 13.4, "200 K": 26.6, "298 K": 35.5, "600 K": 52.2, "1000 K": 64.8}, "isochoric_heat_capacity_J_per_K_mol_atoms": {"50 K": 8.9, "100 K": 16.3, "200 K": 21.4, "298 K": 23.0, "600 K": 24.4, "1000 K": 24.7}, "isochoric_specific_heat_at_298_K_J_per_g_K": 0.302, "mean_on_site_force_constant_N_per_m": {"Ba": 81, "Sr": 69, "Ga": 171, "Ge": 97, "N": 126}, "rms_displacement_along_one_axis_at_298_K_Å": {"Ba": 0.096, "Sr": 0.101, "Ga": 0.093, "Ge": 0.099, "N": 0.105}, "rms_displacement_along_one_axis_at_0_K_Å": {"Ba": 0.039, "Sr": 0.044, "Ga": 0.043, "Ge": 0.045, "N": 0.066}, "rms_displacement_by_axis_at_298_K_Å": {"Ba": {"a": 0.09, "b": 0.101, "c": 0.098}, "Sr": {"a": 0.11, "b": 0.1, "c": 0.095}, "Ga": {"a": 0.089, "b": 0.09, "c": 0.105}, "Ge": {"a": 0.097, "b": 0.086, "c": 0.116}, "N": {"a": 0.094, "b": 0.108, "c": 0.117}}}, "ground_state": {"method": "r²SCAN+rVV10", "program": "dft", "energy_above_hull_meV_per_atom": 19, "magnetic_order": "none"}, "notes_on_the_results": {"notes": ["With so small a gap the electrons are smeared by 0.15 eV, as a metal's are, which can put some of them across it.", "The zone's boundary is listed only where a wave doubles the cell. The softest mode there has 47% of its kinetic energy on Ba, 21% on Ga, 16% on Ge and 12% on Sr, and moves the atoms mostly along a.", "It's calculated as a metal, without LO–TO splitting, so if the real crystal has a gap, the top of each band of modes may be too low.", "The remaining notes are on the crystal's structure and ground state.", "In r²SCAN+rVV10, a gap as narrow as this crystal's is often half the real one, or less."]}, "run_times": {"this_property": ["r²SCAN+rVV10 single point, 83 runs: from 13 s (10 atoms, 288 k-points) to 57 s (20 atoms, 144 k-points) on 16 vCPUs (AMD EPYC), summing to 53 min.", "phonopy, phonon spectrum and thermal properties from given force constants (10 atoms): 2 s on 4 vCPUs (AMD EPYC).", "phonopy, phonon density of states from given force constants (10 atoms): 2 s on 4 vCPUs (AMD EPYC).", "phonopy, phonon dispersion from given force constants (10 atoms): 2 s on 4 vCPUs (AMD EPYC).", "Together these used 14 vCPU-hours."]}}